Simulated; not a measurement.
{"formula": "Cs3Ca2F7", "space_group": "I4/mmm", "property": "refractive index and optical absorption", "method": {"name": "r²SCAN by independent particles, moved to HSE06's gap, without excitons, local fields, phonons or spin–orbit coupling", "program": "dft", "known_error": "In our tests on 54 crystals with direct gaps over 1.2 eV, it missed the refractive index measured below the gap by 3% on average, while Abbe numbers were about a quarter too high, and absorption near the edge was often only half the measured."}, "notes": ["The onsets rest on HSE06's gap, which is too narrow in such halides, and leave out excitons, which lower a real edge and so take back part of that error. In our tests on five, that gap lay from 1.5 eV under the measured edge of absorption to 0.3 above it.", "The remaining notes are on the crystal's structure and ground state.", "The gap of a halide in r²SCAN is typically 25 to 35% too narrow, by our tests."], "values": {"refractive_index_at_long_wavelengths": 1.5, "electronic_permittivity": 2.25, "refractive_index_at_589_nm": 1.51, "birefringence_at_long_wavelengths": 0.002, "birefringence_at_589_nm": 0.002, "abbe_number": 86, "onset_of_direct_absorption_at_1_per_μm_eV": 8.55, "onset_above_band_gap_eV": 0.2, "onset_of_direct_absorption_at_10_per_μm_eV": 9.53, "direct_absorption_at_589_nm_per_μm": 0, "efficiency_of_an_ideal_solar_cell_0.5_μm_thick_by_direct_absorption_percent": 0.0}, "structure": {"cell": {"a": 4.504, "c": 23.889}, "sites": [["Cs", "2a", 0, 0, 0], ["Cs", "4e", 0, 0, 0.1871], ["Ca", "4e", 0, 0, 0.4049], ["F", "2b", 0, 0, 0.5], ["F", "4e", 0, 0, 0.3112], ["F", "8g", 0, 0.5, 0.0948]], "relaxed_in": "r²SCAN", "starting_structure": "a calculated one, made by putting other elements into a structure from the Materials Project or the Crystallography Open Database and relaxing it with the learned potential PET-OMat"}, "ground_state": {"method": "r²SCAN", "program": "dft", "energy_above_hull_meV_per_atom": 0, "magnetic_order": "none"}, "notes_on_the_results": {"notes": ["Every transition is moved up by 1.17 eV, which makes the least direct gap 8.47 eV, as in HSE06. The band gap in HSE06 is 8.35 eV, and without phonons nothing is absorbed between the two.", "The transition across r²SCAN's least direct gap, at Γ, is forbidden or nearly so: its Kane energy 2|p|²/m is under 0.01 eV. The first transition at that point whose mean Kane energy is 1 eV or more lies 0.08 eV higher.", "The polarisations' onsets lie close together: their spread, from where one reaches 1 per μm to where all do, is 0.03 eV.", "Up to 15 eV, the mean ε₂, smoothed by 0.1 eV, has peaks of 3.3 at 11.3 eV and 3.8 at 14.3 eV."]}, "run_times": {"this_property": ["HSE06 single point with band energies (12 atoms, 25 k-points, bands at 4 k-points): 7 s on 16 vCPUs (AMD EPYC 9R45).", "r²SCAN single point with independent-particle optics (12 atoms, 72 k-points, 113 bands, k·p interpolation between the k-points): 31 s on 4 vCPUs (AMD EPYC).", "r²SCAN single point with independent-particle optics (12 atoms, 72 k-points, 1 k-point for the optics, 44 empty bands): 9 s on 4 vCPUs (AMD EPYC).", "Together these used 4.5 vCPU-minutes."]}}